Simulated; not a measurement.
{"step": "CH3CH* + O* → CH3C* + OH*", "face": "Ru(10-11)", "about": "Part of a network of reactions for the thermal atomic layer deposition of Ru on itself. The slab was cut from the crystal at rev-vdW-DF2's lattice (a = 2.711, c = 4.276 Å), and is 6.5 Å thick, with its lowest 50% of atoms held. In rev-vdW-DF2 its surface energy is 10% above that of the lowest face that was tried, (0001). In rev-vdW-DF2's tests of this slab with Cl, CO and an adatom, a finer k-mesh than the energies' moved an energy of adsorption by up to 0.02 eV (1.0%), a wider cell (where the site was the same) by 0.008 eV (0.4%), and more held layers by 0.09 eV (4.8%), where the percentages are of those energies' mean size.", "method": "Plane-wave PAW DFT in our DFT code. rev-vdW-DF2 made the structures and vibrations, from starts that learned potentials proposed, and r²SCAN+rVV10, optB88-vdW and RPBE are single points on those structures. optB88-vdW is close kin to rev-vdW-DF2, so their agreement shows little, and RPBE has no dispersion, so it binds large fragments too weakly. A star marks what is adsorbed. Each fragment is alone in its cell on a clean face, where a film that grows is crowded and rough. Energies are electronic, with no zero-point energy unless they say so. The slab is Ru56, with its lowest 28 atoms held, in a cell of 0.93 nm² by 22.5 Å, with a dipole correction. Its k-mesh is 2×2 shifted for structures and 3×3 for energies, which are extrapolated from a Gaussian smearing of 0.2 eV. Each energy had a search for lower electronic states. rev-vdW-DF2's also tested for a magnet, and the other methods have spin only where it found one. Wavenumbers are with the slab held still, so by the reduced mass the stretch of a bond to one of its atoms is too low, by up to about half where that atom is much the lighter. Reactants and products are each at their lowest found, and apart, from runs that aren't among those timed here. Atoms count as bonded within 1.22 times the sum of their covalent radii plus 0.1 Å, and hollows of different stacking aren't told apart.", "search": "The learned potential PET-MAD began 18 scans and 40 guesses with the bonds half made, and refined the lowest, which it also tried at 24 other places. Another learned potential climbed from 32 copies of the lowest tops. DFT tried 1 of the lowest paths, and a lower one may exist. Moves between sites and conformers are taken to be faster than the step. One calculator jumped between all these structures, which is the likely cause of any warning on its trajectory's energy.", "known_errors": ["Against 15 barriers of small molecules on Ru, Rh, Ir and NiAl, derived from measurements (three are those of functionals that match molecular beams, one of them RPBE), the mean absolute error was 0.41 eV (46% of the mean size) in rev-vdW-DF2, 0.50 (55%) in r²SCAN+rVV10, 0.35 (39%) in optB88-vdW and 0.16 (18%) in RPBE. On average rev-vdW-DF2 put the 7 from the gas 0.56 eV (77%) too low, the 5 splittings on the surface 0.29 eV (31%) too low and the 3 recombinations 0.28 eV (22%) too high. In rev-vdW-DF2, 29 differences between them of over 0.2 eV (0.87 on average) were 58% off, and 86% had the right sign. So rev-vdW-DF2 missed our pass mark (0.2 eV and 25%, with differences under 50% off and 85% right in sign). RPBE met it. Trends between faces are barely tested. No measured case had a halogen, a precursor or a large ligand, or was on Mo or a silicide.", "A random 162 steps were searched again on PET-MAD alone, about three times as hard and from another seed. In rev-vdW-DF2 its top was over 0.1 eV lower (about 14% of a typical barrier) in 24, and that much higher in 11. Only 10 of the lower ones were converged saddles that lead to the products, and those were at most 0.5 eV lower.", "As a test of the program alone, VASP made r²SCAN+rVV10 single points on the same structures for 1099 steps of smaller fragments without spin. Its barriers differed from our DFT code's by a mean 0.004 eV (0.6% of their mean size), and by at most 0.03."], "outcome": "The top is a saddle that was converged on DFT's forces, with a negative curvature along its mode. DFT relaxations from its two sides gave the structures before and after it. Those could stop at 0.05 eV/Å, so either may be a shelf and no true minimum.", "top_above_the_reactants_eV": {"rev-vdW-DF2": 0.99, "r²SCAN+rVV10": 1.07, "optB88-vdW": 1.0, "RPBE": 1.08, "range": "0.09 eV, 9% of their mean size (0.08 eV without RPBE)"}, "reaction_energy_eV": {"rev-vdW-DF2": -0.34, "r²SCAN+rVV10": -0.42, "optB88-vdW": -0.33, "RPBE": -0.2, "range": "0.22 eV, 68% of their mean size (0.09 eV without RPBE)", "signs": "agree"}, "rates": {"about": "By transition-state theory, at kT/h over the highest in free energy of the top and the two sides, with no tunnelling, diffusion or count of equivalent paths. Where two fragments meet, a constant is per site, and is to be multiplied by both coverages. The adsorbate's atoms vibrate harmonically on a rigid slab, with imaginary modes and those under 50 cm⁻¹ raised to that, which understates the entropy of what is loosely bound.", "°C": [200, 300, 400], "forward": {"rev-vdW-DF2_zero_point_change_to_the_top_eV": -0.14, "rev-vdW-DF2_prefactor_over_the_top_at_300_°C_per_s": "3.1e+13", "log10_rate_constant_per_s": {"rev-vdW-DF2": [4.4, 6.0, 7.2], "r²SCAN+rVV10": [3.5, 5.4, 6.6], "optB88-vdW": [4.2, 5.9, 7.1], "RPBE": [3.4, 5.3, 6.6], "range": [1.0, 0.7, 0.6], "range_without_RPBE": [0.9, 0.6, 0.6]}}, "backward": {"rev-vdW-DF2_zero_point_change_to_the_top_eV": -0.17, "rev-vdW-DF2_prefactor_over_the_top_at_300_°C_per_s": "1.0e+13", "log10_rate_constant_per_s": {"rev-vdW-DF2": [0.6, 2.8, 4.3], "r²SCAN+rVV10": [-1.1, 1.4, 3.2], "optB88-vdW": [0.5, 2.8, 4.3], "RPBE": [1.2, 3.3, 4.8], "range": [2.3, 1.9, 1.6], "range_without_RPBE": [1.7, 1.4, 1.1]}}}, "in_rev-vdW-DF2": {"apart": {"CH3CH*": "C to 3 Ru; H to 1 Ru", "O*": "O to 3 Ru", "CH3C*": "C to 4 Ru", "OH*": "O to 3 Ru"}, "along_the_path": {"before": {"eV_against_the_top_on_the_structures_mesh": -0.85, "parting_C1–H2_Å": 1.28, "forming_H2–O7_Å": 3.62, "bonded": "C to 3 Ru; H to 1 Ru; O to 3 Ru"}, "top": {"eV_against_the_top_on_the_structures_mesh": 0.0, "parting_C1–H2_Å": 1.38, "forming_H2–O7_Å": 1.42, "bonded": "C to 3 Ru; O to 2 Ru"}, "after": {"eV_against_the_top_on_the_structures_mesh": -0.8, "parting_C1–H2_Å": 2.36, "forming_H2–O7_Å": 0.98, "bonded": "C to 3 Ru; O to 2 Ru"}}, "at_the_top": {"bonds_to_the_slab_Å": {"C1–Ru(s)": [2.06, 2.11, 2.12], "O7–Ru(s)": [1.97, 1.97]}, "own_bonds_Å": {"C1–H2": 1.38, "C1–C3": 1.51, "C3–H4": 1.1, "C3–H5": 1.1, "C3–H6": 1.1}, "bader_charge_e": -1.05, "bader_charges_e": {"C1": -0.59, "H2": 0.32, "C3": 0.03, "H4": 0.03, "H5": 0.04, "H6": 0.03, "O7": -0.89}, "work_function_eV": {"clean": 5.2, "with_it": 4.91}, "d_band_centre_of_the_bonded_atoms_when_clean_eV": -1.38, "largest_move_of_a_slab_atom_Å": 0.11, "wavenumbers_cm-1": "1296i 60i 104 148 257 312 365 374 439 479 549 960 966 1060 1116 1334 1401 1408 2915 2978 2984", "structure_Å": "C1 0.00 0.00 1.25; H2 -1.38 -0.02 1.16; C3 0.18 0.01 2.75; H4 0.80 0.86 3.06; H5 -0.79 0.08 3.27; H6 0.68 -0.91 3.09; O7 -2.78 -0.01 1.36; Ru(s) -0.55 1.37 -0.27; Ru(s) -0.55 -1.38 -0.26; Ru(s) 1.67 -0.01 0.04; Ru(s) -3.22 1.42 0.08; Ru(s) -3.22 -1.44 0.08"}}, "run_times": ["a search for a fragment's poses with the learned potential PET-MAD (62 atoms): 131 s on 16 vCPUs (AMD EPYC).", "a search for a step's saddles with the learned potential PET-MAD (63 atoms): 817 s on 16 vCPUs (Intel Xeon).", "rev-vdW-DF2 search for a saddle and its ends in our DFT code, with the learned potential PET-MAD choosing the steps (63 atoms): 325 s on 16 vCPUs (AMD EPYC).", "rev-vdW-DF2 relaxation of a slab in our DFT code (56 atoms): 27 s on 16 vCPUs (AMD EPYC).", "rev-vdW-DF2 single point on a slab in our DFT code, with a search for lower electronic states, 3 runs (56 to 63 atoms): 19 to 907 s each on 16 vCPUs (AMD EPYC, Intel Xeon).", "r²SCAN+rVV10 single point on a slab in our DFT code, with a search for lower electronic states, 2 runs (56 to 63 atoms): 134 to 281 s each on 16 vCPUs (AMD EPYC, Intel Xeon).", "optB88-vdW single point on a slab in our DFT code, with a search for lower electronic states, 2 runs (56 to 63 atoms): 45 to 64 s each on 16 vCPUs (AMD EPYC, Intel Xeon).", "RPBE single point on a slab in our DFT code, with a search for lower electronic states, 2 runs (56 to 63 atoms): 44 to 65 s each on 16 vCPUs (Intel Xeon).", "searches for saddles and their ends with a learned potential, and not DFT (63 atoms): 18 s on one shared H100.", "rev-vdW-DF2 force constants of an adsorbate by finite differences in our DFT code, 2 runs (63 atoms): 352 to 387 s each on 16 vCPUs (AMD EPYC, Intel Xeon)."]}